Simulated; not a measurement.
{"property": "core-level binding energies and their shifts (XPS)", "surface": "hydroxylated α-Al₂O₃(0001), with 15.3 bridging OH per nm²", "species": "BCl3 (boron trichloride), adsorbed whole. Its B is bonded to 1 O of the surface. It accepts 5 hydrogen bonds. Within the slab 1 Al–O bond opened.", "structure_from": "r²SCAN+rVV10 in our DFT code relaxed it, after a search with a learned potential. It's the lowest structure found in which the adsorbate stays whole, and its reactions, which may lead lower, weren't searched for. In that functional it lies at -1.49 eV from the clean slab and the free adsorbate.", "series": ["Core levels after adsorption of chlorinating gases on hydroxylated α-Al₂O₃(0001), with 15.3 bridging OH per nm², changing the gas", "Core levels after adsorption of compounds of B on hydroxylated α-Al₂O₃(0001), with 15.3 bridging OH per nm², changing the ligands", "Core levels after adsorption of the compounds MCl3 on hydroxylated α-Al₂O₃(0001), with 15.3 bridging OH per nm², changing the central atom M", "Core levels after adsorption of BCl3 on hydroxylated crystalline oxides, changing the oxide", "Core levels after adsorption of BCl3 on hydroxylated Al₂O₃, changing its form and face", "Core levels after adsorption of BCl3 on the metals, nitrides and oxides that meet in selective deposition, changing the surface", "Core levels after adsorption of BCl3 on α-Al₂O₃(0001), changing how the surface is ended"], "slab": "The slab was cut from the bulk crystal, with 4 Al–O₃–Al layers, of which the lowest is held. Each outer Al was replaced by three H. Its back is bare and relaxed. Here its cell has 49 Al, 84 O, 21 H, B and 3 Cl in all, on 1.37 nm², which makes 0.73 of the added species per nm².", "definition": "A binding energy is the energy that takes one electron out of that atom's core shell, with the other electrons relaxed and the nuclei held, as in the main line of an X-ray photoelectron spectrum (XPS). It counts from the clean face's vacuum level, with the substrate's own lines held where they are on the clean face, as spectra are aligned in practice. A measured spectrum counts from the sample's Fermi level, and so lies several eV lower, so it's the distances between the lines here, the substrate's included, that compare with one. A shift is this line less the other, so that a positive one is a higher binding energy. Its initial-state part is the change in the depth of the shell's Kohn–Sham level without a hole, and its final-state part is the rest, which is negative where the hole is better screened. Satellites, multiplets and vibrations are left out.", "method": "Plane-wave PAW DFT in VASP 6.6.1, in r²SCAN, HSE06 and PBEsol, all on that one structure, with a cutoff of 450 eV, real-space projectors, Gaussian smearing of 0.05 eV, the Γ point, and the Coulomb kernel cut off across the vacuum. The PAW files are Al_GW, O, H, B and Cl_GW. Each energy is the difference of two self-consistent total energies, with and without the hole (ΔSCF). The hole is spherical and has no spin, and the rest of the core is frozen. The runs have no spin. The electron leaves the slab. Our own classical correction turns the thin slab, with a hole in every cell, into a thick solid with one hole. It treats the hole as a charge in a layered dielectric (after Komsa and Pasquarello, Phys. Rev. Lett. 110, 095505, 2013), whose permittivity is the slab's own answer to a field in r²SCAN. With a hole the bands' fillings are held, with few or no empty bands, so VASP's warnings of too few bands and of their order are expected. The energy is minimised until a step gains under 3 meV, or for at most 16 steps (twice, if those still gain over 30), in PBEsol from the ground state's orbitals, and then in each other functional from the last one's. That aims at the state which grows out of the ground state, though where the hole pulls an empty level down, electrons can drift into it. Charges are Bader's, from critic2, and count the hole's own. They're only a rough guide to a shift, since a hole makes its atom's basin swell, and the border between two atoms of one element moves easily. So a species' gain of Bader electrons overstates what the hole draws from the slab, most of all where its atom is bonded to the surface. A bond here is a distance within about 0.4 Å of the sum of two covalent radii.", "scale": "The calculation gives only differences, so each functional is made to match one measured line of each element, which no shift depends on: B 1s at 199.98 eV in BCl3 gas (as given by Beach, 1985); Cl 2p3/2 at 207.39 eV in HCl gas (as given by Beach, 1985); O 1s at 539.9 eV in H2O gas (as given by Ozaki et al., 2016); Al 2p3/2 at 72.7 eV from the Fermi level in aluminium (as given by Preobrajenski et al., 2021), with HSE06 made to match r²SCAN on AlCl3 gas instead. ", "known_errors": "Our lab check was on OH, water and small molecules on oxides, half of them on TiO₂. r²SCAN missed 14 measured shifts between two lines of one element in one sample by 0.30 eV on average, or 11% of their mean size (HSE06 by 0.31 eV and PBEsol by 0.29 eV), and by 1.1 at most, and had the right sign in 14 of the 14 of 0.2 eV or more. It missed 4 distances between lines of unlike elements by 0.34 eV on average, or 0.16% (HSE06 by 0.26 eV and PBEsol by 0.53 eV), and by 0.5 at most. That met our own marks. It had no case like this one, with such a species on this sort of substrate, so these values' errors may be larger. The scale of Al is set in a metallic crystal, and carries over to other materials less well. On such scales r²SCAN's binding energies of gases were off from measurements by -0.1 to +0.1 eV for Sn, -1.2 to -0.3 eV for Ti, -1.1 to -0.3 eV for Cr, +0.3 to +0.4 eV for Fe and +0.2 to +0.9 eV for Co (at most 0.3%), and no other element was tested. A distance between such a line and another element's has that error too, and shifts between like compounds should be surer. On the molecules by which we chose the PAW files, r²SCAN's shifts differed on average from those of all-electron PySCF, whose whole core relaxes, by 0.10 eV for B (3%; 5 molecules; 0.12 eV in the final-state part alone), 0.09 eV for Cl (3%; 7 molecules; 0.03 eV in the final-state part alone), 0.03 eV for O (2%; 8 molecules; 0.05 eV in the final-state part alone) and 0.15 eV for Al (6%; 6 molecules; 0.09 eV in the final-state part alone). In tests on a few insulators and semiconductors, a line moved by 0.03 eV on average and 0.16 at most with the holes twice as far apart, at the same coverage (21 holes, in PBEsol); by 0.03 eV on average and 0.10 at most with a thicker slab (9 holes, in PBEsol); by 0.01 eV on average and 0.08 at most with a finer k-mesh (15 holes, in PBEsol); by 0.03 eV on average and 0.13 at most with a cutoff of 600 eV and exact projectors (9 holes, in r²SCAN). Between our thin slabs of one compound, the distance of the substrate's own lines from each other varies by up to about 0.4 eV (0.7 in SrTiO₃). No shift of a surface species from a free molecule was checked against measurements, and such a one also has the error of the face's vacuum level. The lines are for this coverage, and include the field of the species in the other cells. In three PBEsol tests outside metals, a quarter of the coverage moved a line by 0.14 to 0.37 eV, or 14 to 27% of the species' change to the vacuum level. A line also depends on its structure: bonds 0.02 Å shorter moved one molecule's Hf 4f by 0.22 eV.", "substrate": {"about": "Its own lines are of a hole on one atom near the clean slab's middle, which is only 4 Å under its outermost atoms, moved by their initial-state shifts to the mean of that element's atoms there.", "binding_energy_eV": {"Al 2p3/2": {"r²SCAN": 77.52, "HSE06": 77.42, "PBEsol": 77.28}, "O 1s": {"r²SCAN": 534.24, "HSE06": 534.16, "PBEsol": 534.34}}, "standard_deviation_of_those_atoms'_levels_in_r²SCAN_eV": {"Al": 0.13, "O": 0.04}, "electronic_permittivity_in_the_slab's_middle_in_r²SCAN": 3.1, "change_of_the_vacuum_level_from_the_clean_face's_in_r²SCAN_eV": 1.22}, "lines": [{"line": "B 1s", "atom": "B1", "which_is": "B in BCl3, bonded to 3 Cl, and to O of the surface", "atoms_like_it_with_itself": 1, "bond_lengths_ang": {"Cl": [1.87, 1.88, 1.89], "surface O": [1.47]}, "height_over_the_clean_face's_outermost_heavy_atom_ang": 1.9, "binding_energy_eV": {"r²SCAN": 197.41, "HSE06": 197.31, "PBEsol": 197.43}, "shifts": [{"from": "free BCl3's B bonded to 3 Cl", "eV": {"r²SCAN": -2.57, "HSE06": -2.67, "PBEsol": -2.54}, "initial-state_part_in_r²SCAN_eV": -1.44, "final-state_part_in_r²SCAN_eV": -1.13}], "in_r²SCAN": {"bader_charge_without_and_with_the_hole_e": [2.13, 0.95], "species'_gain_of_bader_electrons_with_the_hole": 0.44, "correction_for_the_hole's_images_already_included_eV": 2.48}}, {"line": "Cl 2p3/2", "atom": "Cl2", "which_is": "Cl in BCl3, bonded to B", "atoms_like_it_with_itself": 3, "bond_lengths_ang": {"B": [1.88]}, "hydrogen_bonds": ["accepted from O, 2.34 Å from the H", "accepted from O, 2.36 Å from the H"], "height_over_the_clean_face's_outermost_heavy_atom_ang": 2.7, "binding_energy_eV": {"r²SCAN": 203.53, "HSE06": 203.5, "PBEsol": 203.59}, "shifts": [{"from": "free BCl3's Cl bonded to B", "eV": {"r²SCAN": -3.34, "HSE06": -3.39, "PBEsol": -3.28}, "initial-state_part_in_r²SCAN_eV": -2.2, "final-state_part_in_r²SCAN_eV": -1.14}], "in_r²SCAN": {"bader_charge_without_and_with_the_hole_e": [-0.71, 0.03], "species'_gain_of_bader_electrons_with_the_hole": 0.14, "range_of_the_like_atoms'_initial-state_shifts_from_this_one_eV": [-0.06, 0.17], "correction_for_the_hole's_images_already_included_eV": 2.52}}, {"line": "O 1s", "atom": "O3", "which_is": "surface O bonded to H and Al, and to B of the species", "atoms_like_it_with_itself": 1, "bond_lengths_ang": {"H": [1.0], "Al": [2.03], "species B": [1.47]}, "hydrogen_bonds": ["donated to O, 1.74 Å from the H", "donated to O, 2.25 Å from the H"], "height_over_the_clean_face's_outermost_heavy_atom_ang": 0.5, "binding_energy_eV": {"r²SCAN": 537.0, "HSE06": 536.93, "PBEsol": 536.95}, "shifts": [{"from": "the substrate's own line", "eV": {"r²SCAN": 2.76, "HSE06": 2.78, "PBEsol": 2.61}, "initial-state_part_in_r²SCAN_eV": 2.29, "final-state_part_in_r²SCAN_eV": 0.47}], "in_r²SCAN": {"bader_charge_without_and_with_the_hole_e": [-1.54, -0.94], "correction_for_the_hole's_images_already_included_eV": 2.33}}, {"line": "Al 2p3/2", "atom": "Al4", "which_is": "surface Al bonded to 5 O", "atoms_like_it_with_itself": 1, "bond_lengths_ang": {"O": [1.79, 1.85, 1.85, 1.87, 1.89]}, "height_over_the_clean_face's_outermost_heavy_atom_ang": -1.4, "binding_energy_eV": {"r²SCAN": 78.0, "HSE06": 77.92, "PBEsol": 77.76}, "shifts": [{"from": "the substrate's own line", "eV": {"r²SCAN": 0.48, "HSE06": 0.5, "PBEsol": 0.48}, "initial-state_part_in_r²SCAN_eV": 0.3, "final-state_part_in_r²SCAN_eV": 0.18}], "in_r²SCAN": {"bader_charge_without_and_with_the_hole_e": [2.5, 2.96], "correction_for_the_hole's_images_already_included_eV": 2.12}}], "agreement_of_the_functionals": {"shifts_whose_sign_they_agree_on": 4, "shifts_whose_sign_they_disagree_on": 0, "their_mean_span": "0.11 eV, or 5% of the shifts' mean size"}, "clean_face's_top_atoms'_binding_energies_in_r²SCAN_eV": ["O bonded to H and 2 Al, 0.0 Å deep: 535.89", "Al bonded to 6 O, 0.9 Å deep: 77.47", "Al bonded to 6 O, 1.2 Å deep: 77.80", "O bonded to 4 Al, 2.2 Å deep: 534.48"], "structure": {"about": "In Å, with z along the outward normal. The atoms with lines are numbered, and the rest of the species and the slab's nearest atoms follow.", "cell_ang": [[12.576, 0.0, 0.0], [-6.288, 10.891, 0.0], [0.0, 0.0, 20.0]], "atoms": ["B1 0.00 0.00 0.00", "Cl2 0.41 -1.69 0.71", "O3 0.05 0.04 -1.47", "Al4 -1.74 0.70 -3.31", "Cl -1.70 0.46 0.67", "Cl 1.21 1.22 0.73", "H 0.87 0.57 -1.72", "O -3.27 1.12 -4.16", "O -0.47 1.78 -4.11", "O -1.20 -0.90 -4.05", "O -1.83 2.06 -2.03", "O -2.78 -0.30 -2.08", "Al 0.18 -1.45 -2.84", "H -2.63 -0.08 -1.15", "H -1.75 1.85 -1.10", "H -0.68 -2.72 -1.08", "H 1.88 -1.87 -1.12", "H 1.01 2.77 -1.10", "H 2.89 0.36 -1.09", "O 2.59 0.58 -1.98", "O 1.74 -1.93 -2.06", "Al -4.37 0.15 -2.85", "Al -0.73 3.25 -2.84", "O -0.98 -2.52 -1.97", "O 1.25 -0.44 -4.04", "O 0.81 2.80 -2.04", "H -4.02 2.31 -1.94", "O -2.12 3.71 -4.11", "Al -3.45 2.76 -4.98", "O -4.06 -1.29 -4.12"]}, "run_times": ["the ground state of a slab in VASP, in PBEsol and then r²SCAN and then HSE06, with its answer to a field (158 atoms): 1,314 s on 16 vCPUs (Intel Xeon).", "a core hole of a slab in VASP, in PBEsol and then r²SCAN and then HSE06, 4 runs (158 atoms): 832 to 1,071 s each on 16 vCPUs (AMD EPYC)."]}